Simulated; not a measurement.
{"formula": "Sr6YAl(BO3)6", "space_group": "R-3", "property": "vacancy", "of": {"defect": "Y vacancy", "charge": 0}, "method": {"name": "r²SCAN supercell, relaxed in a fixed cell", "program": "dft", "known_error": "In 25 pure metals the vacancy's energy was 0.3 eV from the measured one on average and up to 1.1 eV off, and five vacancies other than O's in compounds with a gap were 0.2 to 1.1 eV too low; no alloy or metallic compound was checked, and of magnetic compounds only two oxides, whose O vacancies were 0.3 and 0.9 eV too high."}, "notes": ["It is in a supercell of 128 atoms that repeats every 12.2 Å.", "In the compound the chemical potential of Y is at most its element's, and wherever it is lower, the vacancy costs less by as much.", "Only the neutral defect was calculated, though in a crystal with a gap a charged one may cost less.", "The remaining notes are on the crystal's structure and ground state.", "The gap in r²SCAN is typically 20 to 30% too narrow, by our tests."], "caution": "Some of these results are doubtful; see the notes after them.", "values": {"formation_energy_with_its_atom_put_in_its_element_eV": 14.29, "the_same_with_no_atom_moved_eV": 15.59, "element_as": "hcp Y (space group P6_3/mmc, ferromagnetic in r²SCAN, unlike the real metal; the moments lower that metal by about 40 meV per Y atom)", "change_of_net_moment_muB": 1.0}, "structure": {"cell": {"a": 12.164, "c": 9.089}, "sites": [["Sr", "18f", 0.042, 0.4725, 0.3045], ["Y", "3a", 0, 0, 0], ["Al", "3b", 0, 0, 0.5], ["B", "18f", 0.0573, 0.1901, 0.244], ["O", "18f", 0.0088, 0.2633, 0.195], ["O", "18f", 0.0312, 0.8701, 0.151], ["O", "18f", 0.0413, 0.1494, 0.3884]], "relaxed_in": "r²SCAN", "starting_structure": "a calculated one from the Materials Cloud three-dimensional crystals database, as copied in the data set Massive Atomic Diversity"}, "ground_state": {"method": "r²SCAN", "program": "dft", "energy_above_hull_meV_per_atom": 0, "magnetic_order": "none"}, "notes_on_the_results": {"notes": ["Relaxing moves the nearest atoms: 6 O by between 0.76 Å inwards and 0.31 Å outwards. That counts only the distance from the site, and the whole move is up to 1.47 Å. The distances that shorten by 0.4 Å or more, to under 3.6 Å, are 1 B–O from 2.80 to 1.45 Å, 1 O–O from 3.28 to 1.34 Å, 1 O–Sr from 3.53 to 2.80 Å, 1 B–B from 3.56 to 2.57 Å, 1 B–O from 3.71 to 2.34 Å, 2 O–O from 3.16 to 2.42 Å and 6 more, which may include new bonds. One further B atom moves by 0.8 Å.", "The crystal's gap in r²SCAN is 5.74 eV, and the vacancy leaves 6.0 electrons in it, about 0.4 eV above the valence band, and 1.0 empty states in it, about 1.4 eV above the valence band. Further empty levels lie down to about 0.1 eV under the conduction band.", "Many real oxides, nitrides and halides trap a hole on one or two anions beside a cation's vacancy, and a functional without exact exchange tends to spread it. So such a vacancy's empty levels may lie much deeper in the gap, and nothing here shows that it is a shallow acceptor.", "A learned potential (PET-OMat) gave DFT its first guess, and found no other low minimum by pushing the atoms around this vacancy. Three further starting structures for DFT had a new bond between two of the vacancy's anions, or one anion moved into the empty site. One of the first kind gave the lowest form. The potential also relaxed nearby atoms of other elements into the empty site. Only its lowest result was a further starting structure for DFT, with one Sr moved in from 4.0 Å away. That gave no clearly lower form. No run began with a new bond between the anions around the site that the Sr left, which might lower the form with the moved Sr. Also relaxed: the same site from a starting structure with another element's atom in the empty site, 0.40 eV higher (its largest move is Sr's 3.98 Å and its shortest new contact is O–Sr at 2.43 Å); the same site from its first guess, 0.55 eV higher (its largest move is O's 0.22 Å); the same site from a starting structure with bonded anions, 0.81 eV higher (its largest move is O's 1.29 Å, its shortest new contact is O–O at 1.47 Å and its highest filled level lies about 0.4 eV above the valence band)."]}, "run_times": {"this_property": ["The learned potential PET-OMat, relaxations of a supercell with a vacancy (127 atoms, 1 defect position): 96 s on 16 vCPUs (AMD EPYC).", "r²SCAN relaxation in a fixed cell, 9 runs (4 k-points): from 29 s (127 atoms, 6 steps) to 2.5 min (127 atoms, spin-polarised, 10 steps) on 16 vCPUs, summing to 12 min.", "r²SCAN single point, 15 runs: from 9 s (32 atoms, 4×4×4 k-mesh) to 2.5 min (127 atoms, 16 k-points, spin-polarised) on 16 vCPUs, summing to 19 min.", "r²SCAN single point (32 atoms, 16 k-points): 12 s on 4 vCPUs (Intel Xeon).", "r²SCAN relaxation in a fixed cell, 2 runs (127 atoms, 4 k-points): 50 s (5 steps) and 2.4 min (spin-polarised, 7 steps) on 16 vCPUs (Intel Xeon).", "r²SCAN single point, 6 runs (127 atoms, 4 k-points, spin-polarised): 3.3 to 15 min each on 4 vCPUs (Intel Xeon), summing to 46 min.", "Together these used 13 vCPU-hours.", "Its runs, timed or not, include those on the perfect crystal, but not any shared ones behind its element's energy.", "Besides those, the learned potential PET-OMat, relaxations with an atom of another element moved into the empty site: 32 min on 16 vCPUs (AMD EPYC), for 64 vacancies at once."]}}